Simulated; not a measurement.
{"formula": "La2NCl", "space_group": "R-3m", "property": "orbital make-up of the electronic states", "method": {"name": "r²SCAN, with Löwdin's projections of the states", "program": "our DFT code", "known_error": "In our tests on 61 crystals, our DFT code and VASP agreed within 0.05 eV on a centre and 1 point on a share nine times in ten, but another choice of orbitals often changes a share by 10 to 60% of itself, and typically moves a centre by 0.1 eV, or by 0.3 for an early metal's d and 0.7 for a metal's p."}, "notes": ["Our DFT code projects the states on free atoms' orbitals, made orthogonal by Löwdin's method, and our own script averages over energy, so counts and shares are approximate.", "A shell's centre is the mean energy of the middle 80% of its filled states, over all its element's atoms, and its marks are the means around their 10% and 90% points. Its count includes its share of the bonds, so a formally empty shell has one too.", "What a shell has below the lowest energy that is counted, as in the 2s bands of N, O and F, is left out, so its count can be short.", "Energies are from the Fermi level, and states are counted down to −12 eV. A shell may have gaps between its marks, so its centre is a mean and needn't be a level. Weight in a distant band can pull a mark far out, and the centre too.", "Densities of states are of both spins, and are converged to about 5%, except beside narrow peaks and in dips. Those at the Fermi level are averaged over about 0.1 eV, so beside a steep edge they take in its tail.", "The rest of the states lies in shells that aren't named, such as most elements' outer s, or in no orbital, as between the atoms. Most metals' empty p shells aren't projected on, so their neighbours' counts and shares take in part of that weight.", "The d shell of La is wide enough to take in part of the neighbours' states, so its weight in the filled states and at the Fermi level can be too high.", "The f shell of La is empty in the free atom, so its count is mixed in from other states, and its weight in the filled states and at the Fermi level depends much on the projection."], "values": {"filled_shells": {"La 5d": {"electrons_per_atom": 1.8, "centre_eV": -2.54, "lower_mark_eV": -6.3, "upper_mark_eV": -0.5}, "La 4f": {"electrons_per_atom": 0.2, "centre_eV": -2.45, "lower_mark_eV": -5.5, "upper_mark_eV": -0.3}, "N 2p": {"electrons_per_atom": 3.9, "centre_eV": -3.5, "lower_mark_eV": -4.0, "upper_mark_eV": -3.0}, "Cl 3p": {"electrons_per_atom": 5.3, "centre_eV": -7.05, "lower_mark_eV": -7.6, "upper_mark_eV": -6.3}}, "states_at_the_fermi_level_per_eV_per_atom": 0.26, "mean_states_per_eV_per_atom_in_ranges_from_the_fermi_level": {"−1.5 to 0 eV": 0.31, "−0.3 to 0 eV": 0.2, "0 to 0.3 eV": 0.44, "0 to 1.5 eV": 0.82}, "shares_at_the_fermi_level_percent": {"La 5d": 74, "La 4f": 16, "N 2p": 2, "Cl 3p": 2, "the rest": 6}, "states_at_the_fermi_level_per_eV_per_atom_of_its_element": {"La 5d": 0.38, "La 4f": 0.081, "N 2p": 0.023, "Cl 3p": 0.022}}, "structure": {"cell": {"a": 3.772, "c": 21.442}, "sites": [["La", "6c", 0, 0, 0.2701], ["N", "3a", 0, 0, 0], ["Cl", "3b", 0, 0, 0.5]], "relaxed_in": "r²SCAN", "starting_structure": "a calculated one, made by putting other elements into a structure from the Materials Project or the Crystallography Open Database and relaxing it with the learned potential PET-OMat"}, "ground_state": {"method": "r²SCAN", "program": "our DFT code", "energy_above_hull_meV_per_atom": 0, "magnetic_order": "none"}, "notes_on_the_results": {"notes": ["Within 1.5 eV of the Fermi level the density of states, per eV and atom and averaged over about 0.1 eV, is highest (1.67) at +1.45 eV. Within 1.5 eV of the Fermi level it is lowest (0.17) at the lower end of that range."]}, "run_times": {"this_property": ["Our DFT code, r²SCAN single point with density of states (4 atoms, 11×11×11 k-mesh, 20×20×20 k-mesh for the density of states): 15 s on 16 vCPUs (Intel Xeon)."]}}